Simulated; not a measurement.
{"material": "amorphous SiO₂/largely crystalline HfO₂ with an oxide layer of 50% Mo and 50% Y", "family": "dipole layers between amorphous silica and largely crystalline hafnia", "design": {"dopant": "Y", "codopant": "Mo", "share": 50}, "added_cations_1e14_per_cm2": {"Mo": 3.63, "Y": 3.63}, "method": "Learned potentials made this structure. NEP89 quenched the two films, and PET-MAD relaxed them, and then, with every mass set to 25 u, melted the middle of the stack at 5000 K, held it at 3200 K for 4.5 ps, cooled it to 1400 K in 9 ps and then to 100 K, and relaxed it. r²SCAN at 500 eV (PAW, Γ point, dipole correction) then relaxed it for up to 12 steps, towards 0.12 eV/Å. Atoms tagged 0 stayed where the potentials put them, and those tagged 2 moved as one body. The undoped stacks' and crystalline oxides' values were calculated beforehand in the DFT code, with the same PAW files. A threshold shift is the vacuum step of a blank, which is the same stack with a layer of HfO₂, less this stack's.", "check_against_measurements": "This method missed its check: for six elements, differences between mean shifts were 0.32 V off, where 0.25 was allowed and predicting no change gives 0.44. That supports a large change's direction, and not its size. The other quantities are unchecked. No measured shift was compared for Mo. Measured with Y alone, in other stacks: −0.14 V for 0.1 nm of its oxide, and −0.22 V for 0.7 nm (Zheng et al., IEEE Transactions on Electron Devices, 2022).", "limits": "There is no silicon channel, gate metal or fixed charge, and the layer was put at the interface by hand. The potentials have no explicit long-range electrostatics. PET-MAD's energies favour large dipoles more than r²SCAN's do, so it probably exaggerates differences between layers. The slab's free faces can set its gap. The melt's height is fixed by an assumed volume for each oxide, which the added thickness mostly repeats.", "note": "This is one small glass. Its step scatters from glass to glass by 0.6 to 1.2 V, depending on the layer, so only the mean of many is a prediction. A state's shares are as the DFT code divides it among the atoms, and another division would give other shares.", "zero_of_the_shifts": "The blank only adds HfO₂ to HfO₂, which should shift nothing, yet its vacuum step lies 0.26 ± 0.05 V from that of the stack with no layer, for an unknown cause. So the zero of these shifts is unsure by about that much, and those from the blank were mostly more negative than the measured ones. This layer's mean shift is negative from the blank and positive from the stack with no layer, so the calculation doesn't show which way it moves a threshold.", "threshold_shift_of_all_cells_V": {"mean": -0.226, "standard_error": 0.074, "cells": 128, "mean_from_the_stack_with_no_layer": 0.039}, "r2SCAN": {"vacuum_step_hafnia_less_silica_eV": -1.877, "slab_gap_eV": 2.259, "highest_filled_state_shares": {"Si": 0.03, "O": 0.96, "Hf": 0.0, "Y": 0.0, "Mo": 0.01}, "lowest_empty_state_shares": {"Si": 0.0, "O": 0.38, "Hf": 0.04, "Y": 0.01, "Mo": 0.57}, "threshold_shift_V": 1.256, "largest_force_left_eV_per_angstrom": 0.102, "dopants": {"Mo": {"effective_coordination_number": 4.3, "oxygen_bond_angstrom": 1.815, "share_of_its_oxygens_on_Si": 0.26, "share_of_its_oxygens_on_Hf": 0.53}, "Y": {"effective_coordination_number": 5.49, "oxygen_bond_angstrom": 2.27, "share_of_its_oxygens_on_Si": 0.3, "share_of_its_oxygens_on_Hf": 0.6}}, "Si_O_Si_bridges": 43, "oxygens_on_one_Si": 10, "O_O_bonds": 0}, "structure_from_the_learned_potentials": {"cell_angstrom": [10.5, 10.5, 30.0], "elements": "Si O O Si Si O O O O Si O O O Si O Si O Si O O O O Si O Si Si Si Si O O Si O O O Si Si Si Si O O O O Si O O O Si O O O O O O O O Si O O O O O O O O O Si O Si O Si O Si O O O Hf O O Hf O Hf Hf Hf O O Hf Hf O Hf O O O Hf O Hf O O O O O Hf Hf O O Hf O Hf O O O O O O Hf Hf O O Hf O O O O O Hf O Hf O O O Hf O Hf O O O Hf Hf O O Hf O O O O O O O O O O Y Y Mo O O O O Y O O O O O Mo Y O Mo Mo O O", "tags": "01111010111010101101110001110011001101001000010100111111110111100010000121221121212121122221121111212221221111211112212212112222221221121211212111111111111111111111111111", "positions_angstrom": [[6.169, 8.598, 8.457], [0.374, 0.173, 11.992], [9.846, 3.22, 9.545], [9.602, 10.109, 11.136], [7.154, 6.504, 11.848], [3.147, 6.063, 6.698], [3.592, 9.341, 11.68], [7.966, 6.501, 5.954], [5.457, 8.547, 9.976], [7.074, 9.416, 12.882], [7.01, 9.454, 14.529], [3.481, 0.656, 8.117], [8.156, 5.945, 12.965], [1.668, 5.991, 7.388], [5.87, 10.294, 12.265], [1.436, 3.488, 6.088], [1.938, 7.373, 11.466], [0.645, 0.892, 13.474], [7.749, 8.847, 8.648], [5.939, 5.834, 14.559], [4.025, 2.831, 11.635], [2.973, 5.097, 10.693], [9.06, 3.06, 6.434], [9.16, 4.525, 7.079], [2.323, 1.757, 8.305], [10.484, 3.881, 10.875], [4.904, 5.717, 13.257], [1.785, 6.162, 10.417], [2.502, 4.258, 5.075], [5.231, 5.897, 5.298], [8.686, 7.753, 9.441], [7.814, 6.754, 10.4], [0.892, 1.212, 8.826], [1.892, 6.64, 8.867], [4.974, 9.805, 10.959], [9.089, 3.286, 13.547], [6.396, 6.218, 6.441], [2.94, 8.098, 12.511], [6.425, 4.864, 7.379], [9.197, 1.808, 7.468], [6.719, 7.939, 12.441], [5.918, 7.503, 7.297], [6.14, 3.351, 6.802], [2.119, 2.193, 6.753], [5.834, 2.175, 7.871], [2.952, 2.923, 9.218], [3.899, 4.96, 5.725], [5.013, 0.716, 10.151], [10.445, 3.09, 5.494], [4.702, 3.563, 6.053], [2.149, 8.565, 13.843], [8.466, 6.89, 15.528], [0.335, 5.446, 10.624], [9.391, 3.677, 12.012], [5.813, 5.571, 11.902], [2.892, 3.465, 10.753], [1.367, 3.13, 11.28], [9.154, 0.692, 9.997], [7.493, 2.953, 5.919], [4.06, 7.095, 13.098], [8.463, 9.94, 12.288], [9.722, 8.655, 10.349], [3.58, 2.594, 19.3], [9.209, 6.753, 8.285], [0.376, 6.528, 6.467], [5.028, 0.92, 8.536], [4.696, 0.388, 15.118], [9.854, 1.72, 8.95], [5.696, 10.062, 8.036], [9.309, 6.097, 6.837], [1.32, 4.409, 7.448], [1.48, 9.19, 15.176], [7.371, 10.125, 23.107], [7.328, 5.847, 19.312], [2.117, 2.389, 24.872], [5.621, 3.76, 23.397], [9.14, 8.856, 21.269], [7.486, 4.54, 16.323], [3.873, 6.344, 24.5], [2.159, 8.57, 21.334], [2.12, 3.759, 23.399], [6.528, 2.885, 17.117], [9.12, 9.011, 23.4], [7.293, 3.231, 19.19], [5.623, 5.199, 24.923], [7.239, 1.982, 20.804], [0.412, 7.632, 20.83], [7.369, 7.599, 22.916], [0.373, 6.346, 24.5], [0.368, 7.598, 22.915], [9.12, 7.64, 24.873], [5.874, 8.889, 20.979], [5.24, 9.947, 19.223], [5.622, 10.449, 24.923], [2.341, 8.641, 17.936], [2.044, 0.897, 20.908], [9.122, 1.052, 21.041], [10.3, 5.916, 18.31], [2.118, 7.639, 24.875], [1.039, 1.667, 16.491], [2.12, 9.01, 23.401], [7.372, 6.345, 24.499], [3.865, 7.598, 22.916], [8.099, 8.336, 19.017], [0.371, 1.096, 24.497], [0.37, 10.123, 23.109], [0.284, 2.303, 20.803], [5.59, 6.329, 21.056], [7.234, 0.371, 19.527], [9.266, 6.29, 20.902], [0.367, 2.347, 22.913], [4.02, 8.148, 19.179], [1.704, 6.224, 20.432], [1.857, 5.11, 18.605], [7.363, 7.416, 20.726], [9.12, 10.449, 24.923], [3.864, 2.347, 22.914], [9.086, 4.828, 19.561], [0.372, 4.875, 23.11], [2.121, 10.448, 24.924], [5.662, 3.424, 21.271], [5.618, 2.39, 24.869], [2.181, 3.365, 21.354], [3.65, 7.066, 20.8], [2.123, 5.197, 24.925], [3.871, 1.096, 24.498], [9.118, 2.39, 24.869], [3.871, 4.874, 23.11], [5.618, 7.64, 24.871], [9.121, 3.761, 23.397], [9.058, 3.53, 21.225], [7.371, 1.097, 24.496], [3.87, 10.123, 23.11], [5.067, 0.976, 20.797], [2.542, 3.872, 17.201], [5.62, 9.011, 23.399], [5.64, 4.751, 19.735], [7.366, 2.35, 22.913], [3.716, 5.302, 19.648], [9.053, 10.043, 19.605], [9.122, 5.199, 24.923], [9.249, 10.155, 17.292], [7.372, 4.876, 23.107], [2.125, 1.484, 13.684], [7.256, 1.265, 15.883], [0.497, 8.704, 19.019], [0.379, 10.243, 14.634], [5.95, 9.25, 17.276], [3.329, 10.405, 18.601], [0.386, 3.694, 19.373], [4.11, 2.313, 13.632], [4.058, 4.992, 16.136], [3.455, 1.934, 20.896], [3.893, 4.579, 13.83], [9.919, 1.924, 13.832], [7.522, 3.416, 13.889], [2.614, 6.639, 17.472], [9.47, 7.696, 17.303], [5.468, 1.186, 17.741], [0.795, 8.177, 16.247], [5.377, 4.42, 17.773], [9.602, 4.518, 14.564], [8.925, 2.612, 17.215], [6.169, 10.382, 15.894], [3.32, 1.628, 17.114], [4.812, 2.909, 15.814], [10.045, 1.296, 17.265], [7.925, 5.372, 14.794], [2.576, 9.803, 16.247], [0.036, 1.069, 19.018]]}, "structure_after_r2SCAN": {"cell_angstrom": [10.5, 10.5, 30.0], "elements": "Si O O Si Si O O O O Si O O O Si O Si O Si O O O O Si O Si Si Si Si O O Si O O O Si Si Si Si O O O O Si O O O Si O O O O O O O O Si O O O O O O O O O Si O Si O Si O Si O O O Hf O O Hf O Hf Hf Hf O O Hf Hf O Hf O O O Hf O Hf O O O O O Hf Hf O O Hf O Hf O O O O O O Hf Hf O O Hf O O O O O Hf O Hf O O O Hf O Hf O O O Hf Hf O O Hf O O O O O O O O O O Y Y Mo O O O O Y O O O O O Mo Y O Mo Mo O O", "tags": "01111010111010101101110001110011001101001000010100111111110111100010000121221121212121122221121111212221221111211112212212112222221221121211212111111111111111111111111111", "positions_angstrom": [[6.169, 8.598, 8.457], [0.424, 0.136, 11.932], [9.863, 3.226, 9.519], [9.634, 10.087, 11.099], [7.179, 6.455, 11.8], [3.147, 6.063, 6.698], [3.642, 9.316, 11.681], [7.966, 6.501, 5.954], [5.478, 8.529, 9.975], [7.13, 9.359, 12.86], [7.08, 9.392, 14.494], [3.481, 0.656, 8.117], [8.186, 5.839, 12.881], [1.668, 5.991, 7.388], [5.932, 10.255, 12.242], [1.436, 3.488, 6.088], [1.963, 7.365, 11.435], [0.702, 0.837, 13.411], [7.749, 8.847, 8.648], [5.988, 5.728, 14.468], [4.052, 2.807, 11.57], [2.987, 5.09, 10.686], [9.06, 3.06, 6.434], [9.16, 4.525, 7.079], [2.323, 1.757, 8.305], [10.499, 3.861, 10.86], [4.936, 5.634, 13.172], [1.791, 6.145, 10.406], [2.502, 4.258, 5.075], [5.231, 5.897, 5.298], [8.697, 7.759, 9.421], [7.836, 6.749, 10.368], [0.892, 1.212, 8.826], [1.892, 6.64, 8.867], [5.011, 9.787, 10.948], [9.109, 3.192, 13.503], [6.396, 6.218, 6.441], [2.995, 8.047, 12.467], [6.425, 4.864, 7.379], [9.197, 1.808, 7.468], [6.762, 7.88, 12.43], [5.918, 7.503, 7.297], [6.14, 3.351, 6.802], [2.119, 2.193, 6.753], [5.834, 2.175, 7.871], [2.955, 2.938, 9.19], [3.899, 4.96, 5.725], [5.024, 0.7, 10.152], [10.445, 3.09, 5.494], [4.702, 3.563, 6.053], [2.209, 8.509, 13.792], [8.491, 6.83, 15.407], [0.346, 5.432, 10.635], [9.403, 3.598, 11.976], [5.839, 5.522, 11.816], [2.903, 3.461, 10.727], [1.387, 3.119, 11.266], [9.157, 0.692, 9.996], [7.493, 2.953, 5.919], [4.097, 7.02, 13.045], [8.513, 9.885, 12.26], [9.761, 8.649, 10.3], [3.679, 2.438, 19.122], [9.209, 6.753, 8.285], [0.376, 6.528, 6.467], [5.028, 0.92, 8.536], [4.747, 0.254, 15.019], [9.854, 1.72, 8.95], [5.696, 10.062, 8.036], [9.309, 6.097, 6.837], [1.32, 4.409, 7.448], [1.51, 9.123, 15.095], [7.417, 9.956, 22.937], [7.367, 5.676, 19.169], [2.163, 2.22, 24.703], [5.667, 3.592, 23.227], [9.185, 8.7, 21.106], [7.555, 4.474, 16.269], [3.919, 6.175, 24.33], [2.201, 8.415, 21.166], [2.167, 3.59, 23.23], [6.568, 2.791, 16.935], [9.166, 8.842, 23.23], [7.282, 3.052, 19.013], [5.67, 5.03, 24.754], [7.26, 1.82, 20.639], [0.45, 7.474, 20.668], [7.415, 7.43, 22.746], [0.419, 6.177, 24.33], [0.414, 7.429, 22.746], [9.167, 7.471, 24.703], [5.903, 8.724, 20.839], [5.281, 9.792, 19.076], [5.668, 10.28, 24.753], [2.372, 8.53, 17.829], [2.08, 0.758, 20.735], [9.168, 0.901, 20.865], [10.34, 5.796, 18.176], [2.164, 7.47, 24.705], [1.093, 1.573, 16.364], [2.166, 8.841, 23.231], [7.418, 6.176, 24.329], [3.912, 7.429, 22.747], [8.13, 8.184, 18.872], [0.417, 0.927, 24.328], [0.417, 9.954, 22.94], [0.333, 2.146, 20.631], [5.629, 6.162, 20.899], [7.26, 0.202, 19.388], [9.307, 6.128, 20.744], [0.413, 2.178, 22.744], [4.056, 8.006, 19.033], [1.742, 6.064, 20.304], [1.883, 4.985, 18.462], [7.405, 7.248, 20.564], [9.167, 10.28, 24.753], [3.91, 2.178, 22.744], [9.126, 4.678, 19.396], [0.418, 4.706, 22.94], [2.168, 10.279, 24.754], [5.694, 3.266, 21.114], [5.664, 2.222, 24.699], [2.253, 3.212, 21.175], [3.698, 6.914, 20.642], [2.17, 5.028, 24.755], [3.917, 0.928, 24.328], [9.164, 2.222, 24.699], [3.917, 4.705, 22.94], [5.664, 7.471, 24.702], [9.167, 3.592, 23.228], [9.094, 3.372, 21.048], [7.418, 0.928, 24.326], [3.916, 9.954, 22.94], [5.125, 0.828, 20.67], [2.575, 3.738, 17.084], [5.666, 8.842, 23.229], [5.663, 4.591, 19.572], [7.412, 2.181, 22.743], [3.749, 5.172, 19.489], [9.091, 9.902, 19.445], [9.168, 5.03, 24.753], [9.25, 10.02, 17.152], [7.418, 4.707, 22.938], [2.192, 1.396, 13.63], [7.31, 1.19, 15.768], [0.533, 8.578, 18.882], [0.409, 10.174, 14.556], [5.955, 9.083, 17.174], [3.379, 10.284, 18.494], [0.442, 3.561, 19.238], [4.199, 2.195, 13.528], [4.05, 4.894, 16.011], [3.506, 1.785, 20.718], [3.938, 4.487, 13.73], [9.981, 1.86, 13.796], [7.547, 3.296, 13.847], [2.633, 6.521, 17.34], [9.504, 7.575, 17.171], [5.529, 1.021, 17.558], [0.833, 8.09, 16.141], [5.398, 4.312, 17.61], [9.62, 4.434, 14.498], [9.026, 2.521, 17.114], [6.201, 10.301, 15.857], [3.353, 1.497, 16.954], [4.836, 2.793, 15.685], [10.086, 1.158, 17.091], [7.95, 5.298, 14.714], [2.597, 9.737, 16.168], [0.092, 0.934, 18.836]]}, "run_times": ["melt and quench of 2 cells with the learned potential PET-MAD, 64 runs (170 atoms): 2,051 to 5,493 s each on 4 vCPUs (AMD EPYC, Intel Xeon).", "r²SCAN relaxation, 128 runs (170 atoms): 131 to 1,350 s each on 16 vCPUs (AMD EPYC, Intel Xeon).", "HSE06 single point, 4 runs (170 atoms): 487 to 845 s each on 16 vCPUs (AMD EPYC, Intel Xeon)."]}